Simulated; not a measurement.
{"formula": "Cs2K2OCl2", "space_group": "I4/mmm", "property": "electric field gradients and quadrupole couplings", "method": {"name": "r²SCAN+rVV10", "program": "dft", "known_error": "In our tests on 74 crystals, 83 quadrupole couplings of various elements lay typically 10% from the measured ones, and within 25% four times in five, though small ones can be far off."}, "notes": ["The gradients are for atoms at rest. Vzz is the tensor's principal value of largest size. A coupling is the size of eQVzz/h, for the isotope's tabulated quadrupole moment Q (Stone, IAEA, INDC(NDS)-0833, 2021).", "The remaining notes are on the crystal's structure and ground state.", "The gap in r²SCAN+rVV10 is typically 20 to 30% too narrow, by our tests."], "values": {"sites": {"Cs": {"Vzz_1e21_V_per_m2": -13.6, "asymmetry": 0.0, "isotope": "133Cs", "quadrupole_coupling_size_MHz": 1.12, "highest_NQR_line_MHz": 0.241}, "K": {"Vzz_1e21_V_per_m2": -9.03, "asymmetry": 0.21, "isotope": "39K", "quadrupole_coupling_size_MHz": 13.2, "highest_NQR_line_MHz": 6.64}, "O": {"Vzz_1e21_V_per_m2": -0.31, "asymmetry": 0.0, "isotope": "17O", "quadrupole_coupling_size_MHz": 0.192, "highest_NQR_line_MHz": 0.058}, "Cl": {"Vzz_1e21_V_per_m2": -0.89, "asymmetry": 0.0, "Vzz_axis": "along c (towards a neighbouring Cs)", "isotope": "35Cl", "quadrupole_coupling_size_MHz": 1.77, "highest_NQR_line_MHz": 0.883}}}, "structure": {"cell": {"a": 5.125, "c": 17.082}, "sites": [["Cs", "4e", 0, 0, 0.1597], ["K", "4c", 0, 0.5, 0], ["O", "2a", 0, 0, 0], ["Cl", "4e", 0, 0, 0.3731]], "relaxed_in": "r²SCAN+rVV10", "starting_structure": "a calculated one, made by putting other elements into a structure from the Materials Project or the Crystallography Open Database and relaxing it with the learned potential PET-OMat"}, "ground_state": {"method": "r²SCAN+rVV10", "program": "dft", "energy_above_hull_meV_per_atom": 8, "magnetic_order": "none"}, "notes_on_the_results": {"notes": ["By Löwdin's projections, Cl's p orbital along the axis of Vzz holds 1.89 electrons, and the two across it 1.86 each on average. These counts move charge from anions to cations, so they compare only between sites with like neighbours, and to about 0.03 electron. In our tests an imbalance of under 0.2 electron followed the gradient poorly."]}, "run_times": {"this_property": ["r²SCAN+rVV10 single point with electric field gradients (7 atoms, 200 k-points): 11 s on 4 vCPUs (Intel Xeon).", "r²SCAN+rVV10 single point (7 atoms, 200 k-points): 25 s on 4 vCPUs (Intel Xeon).", "Together these used 2.4 vCPU-minutes."]}}